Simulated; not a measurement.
{"formula": "LuAg3Cl6", "space_group": "R-3", "property": "band gap", "method": {"name": "HSE06, without phonons or spin–orbit coupling, but for the values that name the coupling", "program": "dft"}, "notes": ["Coordinates of k are in the reciprocal axes of the conventional cell."], "structure": {"cell": {"a": 6.798, "c": 18.02}, "sites": [["Ag", "3a", 0, 0, 0], ["Ag", "6c", 0, 0, 0.3014], ["Lu", "3b", 0, 0, 0.5], ["Cl", "18f", 0.019, 0.3181, 0.5831]], "relaxed_in": "r²SCAN+rVV10", "starting_structure": "a calculated one from the Alexandria database"}, "values": {"band_gap_eV": 4.35, "gap_type": "indirect", "valence_top_at": "zone-boundary point k = (0, 0, 1.5)", "conduction_bottom_at": "Γ", "least_direct_gap_eV": 4.5, "least_direct_gap_at": "Γ", "band_gap_with_spin_orbit_eV": 4.3}, "ground_state": {"method": "r²SCAN+rVV10", "program": "dft", "energy_above_hull_meV_per_atom": 18, "band_gap_eV": 3.3, "magnetic_order": "none"}, "notes_on_the_results": {"notes": ["The gap with spin–orbit coupling is HSE06's, less the 0.05 eV that the coupling takes from the gap in r²SCAN on this structure."], "on_the_method": {"known_error": "In our tests on ten ionic halides to which it gave 4 to 6 eV, HSE06 was 1.1 to 2.6 eV narrower than the measured band gap."}}, "run_times": {"this_property": ["HSE06 single point with band energies (10 atoms, 25 k-points, bands at 4 k-points): 9 s on 16 vCPUs (AMD EPYC).", "r²SCAN single point, 2 runs (10 atoms): 6 s (50 k-points) and 16 s (196 k-points) on 4 vCPUs (Intel Xeon).", "r²SCAN single point with band energies, 2 runs (10 atoms, 50 k-points): 5 s (bands at 6 k-points) and 13 s (bands at 40 k-points) on 4 vCPUs.", "r²SCAN+SOC single point with band energies (10 atoms, 50 k-points, with a search for the band edges over many further k-points): 12 s on 16 vCPUs (Intel Xeon).", "Together these used 8.3 vCPU-minutes.", "Of these, the runs added for a study of the band edges with spin–orbit coupling (methods run: r²SCAN, r²SCAN+SOC) used 5.9 vCPU-minutes.", "A calculation may also rest on runs that weren't added for it."]}}